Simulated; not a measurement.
{"formula": "Ta2Ir2AlSb", "space_group": "I-42d", "property": "band gap under pressure", "method": {"name": "r²SCAN, from cells of slightly less and more volume with the shape and atoms relaxed, at 0 K", "program": "dft", "known_error": "In our tests of r²SCAN on nine mostly stiff crystals without moments, the gap's dE/d ln V was on average 1.0 eV from the measured one and its dE/dP 7 meV per GPa, though a soft crystal's error per GPa can be many times that."}, "notes": ["The slopes leave out spin–orbit coupling, which can change them.", "The remaining notes are on the crystal's structure and ground state.", "In an intermetallic compound, boride, carbide or silicide of a transition metal, the gap in r²SCAN can be too wide as well as too narrow."], "caution": "Some of these results are doubtful; see the notes after them.", "structure": {"cell": {"a": 6.105, "c": 12.215}, "sites": [["Ta", "8c", 0, 0, 0.245], ["Ir", "8d", 0.2427, 0.25, 0.125], ["Al", "4a", 0, 0, 0], ["Sb", "4b", 0, 0, 0.5]], "relaxed_in": "r²SCAN", "starting_structure": "a calculated one from the Open Quantum Materials Database"}, "values": {"gap_slope_with_pressure_meV_per_GPa": -4.2, "gap_slope_with_log_volume_eV": 0.85, "least_direct_gap_slope_with_log_volume_eV": 0.85, "hydrostatic_bulk_modulus_GPa": 199}, "ground_state": {"method": "r²SCAN", "program": "dft", "energy_above_hull_meV_per_atom": 0, "band_gap_eV": 0.81, "band_gap_with_spin_orbit_eV": 0.76, "magnetic_order": "none"}, "notes_on_the_results": {"notes": ["With 2% less and more volume (steps of 0.02 in ln V), and the shape and atoms relaxed, the pressure changes by +4.16 and −3.81 GPa, which is a bulk modulus of 199 GPa. Each 1% of volume changes a by 0.33% and c by 0.34%.", "The r²SCAN gap changes by −18 meV when squeezed and by +16 meV when stretched, so dE/d ln V is 0.85 eV and dE/dP is −4.2 meV per GPa.", "The gap stays direct, so the least direct gap has nearly the same slope.", "A slope of under 1 eV in the volume is within the method's error, so even its sign is unsure."]}, "run_times": {"this_property": ["r²SCAN relaxation in a fixed cell, 5 runs (12 atoms, 200 k-points): from 8 s (1 step) to 18 s (4 steps) on 16 vCPUs, summing to 63 s.", "r²SCAN single point with band energies, 3 runs (12 atoms, 5×5×5 k-mesh, bands at 31 k-points): 14 to 17 s each on 4 vCPUs (AMD EPYC), summing to 47 s.", "Together these used 20 vCPU-minutes."]}}